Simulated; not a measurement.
{"formula": "ScHfAl", "space_group": "I4mm", "property": "optical response and colour of a metal", "method": {"name": "r²SCAN", "program": "dft", "known_error": "In our tests on 21 metals, its reflectance near 633 nm missed the measured one by 4 percentage points in the median, but by 19 to 28 in copper, TiN and AuAl₂, and in an earlier test by 38 in VN."}, "notes": ["The spectrum is that of independent particles, without local fields or spin–orbit coupling. The free electrons' damping isn't calculated, but taken as 0.1 eV. The transitions between bands are smeared by 0.1 eV, and their lifetimes, which would smooth peaks and dips, are left out.", "A reflectance is a flat surface's at normal incidence, and the colour is that of its mirror reflection in daylight. They and ε are means over polarisations. The film is free-standing and has that mean ε, and the sunlight is AM1.5G. The sphere is far smaller than the wavelength, and a value for a range is a mean over photon energy. The dip is the lowest clear local minimum from 390 to 750 nm, and its place is only rough.", "The lowest plasmon is taken as the first energy at which ε₁ rises through zero with an ε₂ under 2, or under 5 if that zero is sharp. The strongest peak of energy loss can lie far higher. Over 8 eV ε₁ often grazes zero, so the plasmon can be many eV wide, and another zero could have counted. Its energy hasn't been tested against measurement."], "values": {"unscreened_plasma_energy_of_free_electrons_eV": 3.88, "least_unscreened_plasma_energy_over_polarisations_eV": 2.82, "polarisation_of_plasmon_and_onset": "across c", "lowest_plasmon_eV": 15.5, "interband_onset_eV": null, "reflectance_percent": {"450 nm": 48, "550 nm": 51, "633 nm": 60, "650 nm": 59}, "permittivity_at_633_nm": {"ε1": -4.0, "ε2": 24}, "dip_in_reflectance": {"wavelength_nm": 430, "reflectance_percent": 47}, "interband_ε2": {"0.5 eV": 39, "0.75 eV": 42, "1 eV": 37, "1.25 eV": 30, "1.5 eV": 26, "2 eV": 22, "3 eV": 14, "5 eV": 7.7}, "plasmonic_quality_−ε1/ε2_at_633_nm": 0.17, "colour_CIELAB": {"L*": 79, "a*": 3, "b*": 4, "C*": 5}, "sunlight_absorbed_by_an_opaque_piece_percent": 42, "daylight_through_a_10_nm_film_percent": 24, "width_of_hyperbolic_range_eV": 0.0, "absorption_of_a_small_sphere_in_water_um2_per_um3": {"400 to 700 nm": 16, "700 to 1350 nm": 4.9}, "mean_interband_ε2_from_800_to_2500_nm": 35}, "structure": {"cell": {"a": 3.153, "c": 12.345}, "sites": [["Sc", "2a", 0, 0, 0], ["Hf", "2a", 0, 0, 0.3198], ["Al", "2a", 0, 0, 0.6634]], "relaxed_in": "r²SCAN", "starting_structure": "a calculated one from the Alexandria database"}, "ground_state": {"method": "r²SCAN", "program": "dft", "energy_above_hull_meV_per_atom": 73, "magnetic_order": "none"}, "notes_on_the_results": {"notes": ["The free electrons' plasma energy is 3.88 eV (4.3 across c and 2.8 along c). The plasmon is given for light polarised across c, where the crystal conducts best. That polarisation's ε₁ first rises through zero at 1.63 eV, but with an ε₂ of 22 that is too damped to count as a plasmon. The lowest zero that is sharp, or has little loss, is the plasmon at 15.50 eV. By axis, the lowest plasmons are: none under 8 eV (a zero at 1.63 eV is too damped) across c and 7.00 eV (a zero at 0.35 eV is too damped) along c.", "Up to 8 eV, the mean ε₂ of the transitions between bands has local peaks of 42 at 0.8 eV and 6.8 at 7.2 eV. For light polarised across c, the ε₂ of the transitions between bands is already over 1 at 0.3 eV, the lowest energy that is looked at, so no onset is given. A clear window, in which it stays under 1 just above the plasmon, is looked for only where the plasmon lies under 5 eV.", "At 633 nm, depending on the polarisation, it reflects 58% across c and 65% along c, a contrast of 7 points.", "The absorption of a small sphere of it in water has no strong, clear peak between 0.5 and 5 eV, but rises to 69 μm² per μm³ by 5 eV. The sphere's plasmon needs ε₁ near −3.5 and a small ε₂.", "From 0.35 eV to 1.62 eV, ε₁ is negative for one polarisation and positive for another, and that is the widest of several such stretches. But to count as hyperbolic it has to be larger in size than ε₂ in both, and no such range is 0.05 eV wide. Within that stretch it comes nearest at 0.46 eV, where ε is −35 + 53i across c and 18 + 48i along c."]}, "run_times": {"this_property": ["r²SCAN single point with independent-particle optics (3 atoms, 1,125 k-points, 50 bands, k·p interpolation between the k-points): 35 s on 4 vCPUs (AMD EPYC)."]}}